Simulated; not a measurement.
{"formula": "PtCu9Au2", "space_group": "P4/mmm", "property": "Mössbauer parameters", "of": {"nucleus": "197Au"}, "method": {"name": "r²SCAN", "program": "dft", "known_error": "Those of linear gold(I) were 11 to 38% too small, and those of square-planar gold(III) up to 1.9 mm/s off, most of all where the measured one is near zero."}, "notes": ["Spin–orbit coupling is left out, which can move the gradients at and beside Pt and Au. In our tests it moved some heavy elements' by next to nothing, and Bi's in Bi₂Se₃ by over half.", "The line was fitted to shifts from −1.47 to +2.45 mm/s, so one outside that range may be further off."], "caution": "Some of these results are doubtful; see the notes after them.", "structure": {"cell": {"a": 3.718, "c": 11.139}, "sites": [["Pt", "1a", 0, 0, 0], ["Cu", "1c", 0.5, 0.5, 0], ["Cu", "2e", 0, 0.5, 0.5], ["Cu", "2h", 0.5, 0.5, 0.3311], ["Cu", "4i", 0, 0.5, 0.1626], ["Au", "2g", 0, 0, 0.3314]], "relaxed_in": "r²SCAN", "starting_structure": "a calculated one from the Alexandria database"}, "values": {"sites": {"Au": {"isomer_shift_mm_per_s": null, "quadrupole_splitting_mm_per_s": -0.05}}}, "ground_state": {"method": "r²SCAN", "program": "dft", "energy_above_hull_meV_per_atom": 0, "magnetic_order": "none"}, "notes_on_the_results": {"notes": ["The parameters are for atoms at rest. Velocities are for the γ ray of 77.3 keV. The splitting has the sign of eQVzz, for the ground level's tabulated quadrupole moment Q of +547 mb (Stone, IAEA, INDC(NDS)-0833, 2021).", "At Au the isomer shift comes out as +2.57 mm/s.", "At Au, a coarser mesh of k-points changes the quadrupole splitting by 0.04 mm/s.", "So its gradient, in 10²¹ V/m², isn't given as a value: Vzz = −0.51 along c and η = 0.", "By Löwdin's projections in the DFT code, Au's d orbitals hold 9.73 electrons, and dxy + dx²−y² − (dxz + dyz)/2 − dz² is 0.00, with z along the axis of Vzz. These counts move charge from anions to cations, so they compare only between sites with like neighbours, and to about 0.03 electron. A positive imbalance makes Vzz more positive, but uneven p orbitals, which aren't counted, often outweigh it.", "The isomer shift is against a source in Pt, from the density at the nucleus by a straight line that is fitted to the measured shifts of 12 sites. It misses those by nearly a fifth of their range, so the shift isn't given as a value."]}, "run_times": {"this_property": ["r²SCAN single point with electric field gradients (12 atoms, 1,152 k-points): 54 s on 4 vCPUs (Intel Xeon).", "r²SCAN single point with electric field gradients on a coarser k-mesh as a check (12 atoms, 588 k-points): 21 s on 4 vCPUs (Intel Xeon).", "r²SCAN single point (12 atoms, 588 k-points): 54 s on 4 vCPUs (AMD EPYC).", "Together these used 8.6 vCPU-minutes."]}}